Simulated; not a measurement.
{"formula": "RbKFe2I8", "space_group": "C2/m", "property": "refractive index and optical absorption", "method": {"name": "r²SCAN+U+rVV10 by independent particles, moved to HSE06's gap, without excitons, local fields, phonons or spin–orbit coupling", "program": "dft", "known_error": "We have no test on magnets, and in our tests on 54 other crystals with direct gaps over 1.2 eV, it missed the refractive index measured below the gap by 3% on average."}, "notes": ["In a magnet one shift for all transitions is crude, and those within an ion's own shell, which colour many such crystals, are missing. If p, d or f levels of I form a band edge, spin–orbit coupling mixes them, which can brighten a weak or forbidden transition, though not one that parity forbids.", "The onsets share the error of HSE06's gap. In our tests on 44 magnetic insulators of 3d metals, HSE06 missed the measured gap, mostly an edge of absorption, by 0.7 eV on average, and was usually too wide.", "The remaining notes are on the crystal's structure and ground state.", "In our tests on five chlorides and bromides, the gap in r²SCAN with a U was up to 1.5 eV too narrow.", "With spin–orbit coupling a gap in r²SCAN+U+rVV10 is usually too narrow, so it needn't be nearer the real one than the gap without.", "r²SCAN+U+rVV10 can choose the wrong magnetic order, or give one to a crystal that really has none."], "caution": "Some of these results are doubtful; see the notes after them.", "values": {"refractive_index_at_long_wavelengths": 2.02, "electronic_permittivity": 4.08, "refractive_index_at_589_nm": 2.33, "refractive_index_at_589_nm_by_polarisation": {"along c": 2.29, "along b": 2.3, "perpendicular to the bc plane": 2.4}, "birefringence_at_long_wavelengths": 0.06, "birefringence_at_589_nm": 0.104, "abbe_number": null, "onset_of_direct_absorption_at_1_per_μm_eV": 2.33, "onset_above_band_gap_eV": 0.1, "onset_of_direct_absorption_at_10_per_μm_eV": 2.43, "direct_absorption_at_589_nm_per_μm": 0, "efficiency_of_an_ideal_solar_cell_0.5_μm_thick_by_direct_absorption_percent": 15.5}, "structure": {"cell": {"a": 12.795, "b": 9.469, "c": 9.31, "beta": 109.03}, "sites": [["Rb", "2a", 0, 0, 0], ["K", "2c", 0, 0, 0.5], ["Fe", "4i", 0.3745, 0, 0.1986], ["I", "4i", 0.2505, 0, 0.3653], ["I", "4i", 0.2661, 0, 0.9162], ["I", "8j", 0.0075, 0.288, 0.2651]], "relaxed_in": "r²SCAN+U+rVV10 (U = 2.5 eV on Fe)", "starting_structure": "a calculated one from the Alexandria database"}, "ground_state": {"method": "r²SCAN+U+rVV10", "program": "dft", "energy_above_hull_meV_per_atom": 96, "magnetic_order": "antiferromagnetic"}, "notes_on_the_results": {"notes": ["Every transition is moved up by 0.74 eV, which makes the least direct gap 2.23 eV, as in HSE06. That is also its band gap.", "The transition across r²SCAN+U+rVV10's least direct gap is forbidden or nearly so: its Kane energy 2|p|²/m is under 0.01 eV. The first transition at that point whose mean Kane energy is 1 eV or more lies 3.04 eV higher.", "The polarisations' onsets lie close together: their spread, from where one reaches 1 per μm to where all do, is 0.02 eV.", "Up to 9 eV, the mean ε₂, smoothed by 0.1 eV, has peaks of 4.6 at 2.9 eV, 1.5 at 4.6 eV, 2.9 at 5.7 eV and 5.8 at 8.2 eV.", "The mean index rises by 0.3577 from 656 to 486 nm, for an Abbe number of 3.7, which doesn't count, since the crystal absorbs at or near those wavelengths.", "Sunlight (AM1.5G) offers 10.0 mA/cm² above the band gap of 2.23 eV, of which a film 500 nm thick on a mirror, with no reflection at its front, absorbs 8.7. With only the radiative loss of a perfect absorber with that gap, a film's efficiency would be 15.5%.", "Spin–orbit coupling, which is left out, narrows the band gap by an estimated 0.15 eV, and may move the onsets by as much. The absorption at 589 nm could then be much stronger.", "The remaining notes are on the crystal's structure and ground state.", "The crystal's relaxation began in space group P-3m1 with 12 atoms in the primitive cell, and didn't keep that symmetry.", "Against the structure on which the magnetic orders were first compared, the lowest one's relaxation strains the crystal by up to 28.1% and shifts atoms by up to 1.46 Å.", "The ground state's band edges weren't searched for again with spin–orbit coupling, so its gap with that may be too wide."]}, "run_times": {"this_property": ["HSE06 single point with band energies (24 atoms, 6 k-points, bands at 7 k-points, spin-polarised): 85 s on 32 vCPUs (Intel Xeon).", "r²SCAN+U+rVV10 single point with independent-particle optics (24 atoms, 72 k-points, 380 bands, k·p interpolation between the k-points, spin-polarised): 8.9 min on 16 vCPUs (Intel Xeon).", "r²SCAN+U+rVV10 single point with independent-particle optics (24 atoms, 72 k-points, 1 k-point for the optics, 64 empty bands, spin-polarised): 4.3 min on 16 vCPUs (Intel Xeon).", "Together these used 4.3 vCPU-hours."]}}